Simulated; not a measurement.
{"formula": "Sr2RhSb2", "space_group": "C2/m", "property": "plasma frequency and Fermi velocity", "method": {"name": "r²SCAN+rVV10", "program": "The DFT code and BoltzTraP2 26.3.1", "known_error": "In our tests on 28 metals, its plasma frequencies missed the measured ones by 13% in the median and were mostly too high, most of all in the magnets Fe and FeSn, at 1.7 and 2.6 times the measured."}, "notes": ["BoltzTraP2 interpolated the bands from 614 irreducible k-points. The sums over the Fermi surface are at 300 K, without spin–orbit coupling. The plasma frequency is Drude's, unscreened. All electrons are taken to have one mean free path λ, which isn't calculated. Correlations that make electrons heavier are left out."], "structure": {"cell": {"a": 11.807, "b": 4.576, "c": 12.024, "beta": 118.88}, "sites": [["Sr", "4i", 0.0087, 0, 0.1577], ["Sr", "4i", 0.1727, 0, 0.6108], ["Rh", "4i", 0.2932, 0, 0.1473], ["Sb", "4i", 0.3212, 0, 0.9368], ["Sb", "4i", 0.4771, 0, 0.6428]], "relaxed_in": "r²SCAN+rVV10", "starting_structure": "a calculated one from the Alexandria database"}, "values": {"plasma_frequency_eV": 2.86, "rms_fermi_velocity_1e5_m_per_s": 3.77, "resistivity_times_mean_free_path_1e-16_ohm_m2": 24.6, "lowest_plasma_frequency_eV": 1.96, "highest_plasma_frequency_eV": 4.02, "resistivity_times_mean_free_path_along_best_axis_1e-16_ohm_m2": 13.2, "resistivity_times_mean_free_path_along_worst_axis_1e-16_ohm_m2": 48.1}, "ground_state": {"method": "r²SCAN+rVV10", "program": "dft", "energy_above_hull_meV_per_atom": 80, "magnetic_order": "none"}, "notes_on_the_results": {"notes": ["The plasma frequency is 4.02 eV along b, 2.15 at 2° from [10−1] and 1.96 along [101], with a root mean square of 2.86. On their own k-mesh, these sums have 0.63 states per eV and atom at the Fermi level.", "The resistivity times λ is 13.2 × 10⁻¹⁶ Ω m² along b, 39.8 at 13° from a and 48.1 at 13° from the normal to the ab plane, with a harmonic mean of 24.6."]}, "run_times": {"this_property": ["r²SCAN+rVV10 single point with band energies, 5 runs (10 atoms, 196 k-points): from 12 s (bands at 82 k-points) to 35 s (bands at 320 k-points) on 16 vCPUs (AMD EPYC), summing to 2.1 min.", "BoltzTraP2, band interpolation and Boltzmann transport, 3 runs (10 atoms, 6 bands): from 3 s (82 irreducible k-points) to 5 s (614 irreducible k-points) on 4 vCPUs (AMD EPYC), summing to 11 s.", "Together these used 35 vCPU-minutes."]}}